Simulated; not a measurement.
{"series": "Cl atoms in place of O in amorphous In–Ga–Zn oxides with In:Ga = 1:2", "what_changes": "Zn's share of the cations, and the rate of cooling where the members' names differ in it", "about": "These values are gathered from the members' own records, and the series may have further members that aren't given here. A pair of members is compared in the methods that have both. The methods disagree on it if two put it in opposite orders, each by more than any stated margin, and it's otherwise too close to tell if one is within that margin. Signs are counted likewise. A percentage is null where the mean size is within the margin. Agreement between methods doesn't show that they're right.", "quantities": [{"quantity": "the mean over sites of the barrier of the lowest hop found at charge +1 (Cl moves to another place), in eV", "methods_and_checks": ["Plane-wave PAW DFT in our DFT code, in periodic amorphous cells of about 72 metal atoms that a learned potential quenched and r²SCAN relaxed. r²SCAN found the structures, and the hybrids are single points there. DD-PBE0 has 1/ε∞ of exact exchange, and HISS is a double range-separated hybrid. Each site is an O that was chosen at random, apart from its cell's others. \"HSE06, relaxed\" is no single point, but has each structure converged again in HSE06. At each charge DFT relaxed starting structures about the site. Where a first round of those gave a form of the wanted sort, with an even number of electrons, a learned potential proposed more. The lowest form of that sort was taken, which needn't be the lowest in the cell. Where hops were searched, it then settled, step by step, into any lower minimum that it reaches with its charge kept, either over less than 0.2 eV or, if that minimum is no hop away, by a way no higher than its lowest hop. The film wasn't annealed about it. At +1 it's the ion Cl⁻ at the chosen O's site, or within 2.5 Å of it. At −1, r²SCAN searched for a form that traps two further electrons on metals, of which one lies within 4.2 Å of that site or of the ion. Where there is none, or the level (+1/−1) lies over the conduction edge, it's a shallow donor as far as this search shows, and any such trap is at most metastable. Its starts had the ion at or beside its site, so that form and level are for an ion that has had no time to diffuse away. Parting into a neutral vacancy and a distant ion is often lower, and is estimated apart, where both were calculated. That adds the vacancy's formation energy to that of the added ion that is its cell's lowest in r²SCAN, with no interaction or barrier. Charge 0 wasn't searched, since all three traps of one electron that we tested gave it to the band in a larger cell. A hop moves the defect by over 1.5 Å, or changes which anions are bonded to each other. It keeps its charge all the way, and in r²SCAN has a barrier back of at least 0.15 eV. Ways on which the charge leaves for a band weren't aimed at, and don't count. A move of under 2.5 Å counts only if the ion both loses a metal and gains one. Changing places with an O was hardly searched. A hop may only cross the void that it's in, and leaving that can take several times as much, so the lowest doesn't show how mobile it is. Its hops were aimed at places between the film's atoms. Most leave its own site vacant, though an O may move in. Those by way of a second vacancy, which may be far lower, weren't searched. A hop's barrier is r²SCAN's highest saddle over the start, with no zero-point energy or correction for images. Where it has several, those within 0.1 eV of that one were tested too, and some lower ones, as where its prefactor is large. Its rate adds the waiting time over any of them that lengthens the wait by a quarter or more in some method. An untested one may still be the slowest. A rate is along that one way, and counts no time in any minimum but the start. A hop's end may fall further. A single hop may be undone, so these aren't the activation energies of diffusion. A hop is a site's lowest of its sort in r²SCAN, even where the defect would sooner ionise. A site has no value where none of that sort was converged, and may have none where its search suggests a lower one, so those that have one needn't be typical. Nor has it one in a method in which the hop is shallow, with a filled level at its start or a counted saddle over the conduction edge or within 0.3 eV of it. Of a site's hops that end with the same sort of bonds among anions, only the lowest counts, and none does where a lower way was left unjoined. Two sites that lead to one form and hop count once. The methods share their sites, so they can agree on a difference that is only the sites' scatter. At 14 sites of seven such defects in two compositions, r²SCAN's search was repeated with about twice the starts and paths. Two, of F and Cl in an O's place, found lower starts and hadn't ended. Of the others' 14 lowest barriers, eight stayed within 0.05 eV, and six fell, by 3 to 23%, so a lower hop is often missed. Converged again in cells four times as large, in r²SCAN at the lower cutoff, 13 barriers moved by 0.06 eV (root mean square; 4% of their mean), and one of them by about 20%. Another, which moves 26 atoms, didn't converge there. At the same structures, 94 r²SCAN barriers, none of them O₂'s, differed in VASP by 0.05 eV (root mean square; 4% of their mean), and the oxide ion's by 9%. Against the RPA at the same structures, 131 barriers of F, Cl, N₂ and the oxide ion differed by 8% in r²SCAN, 4% in HSE06, 5% in DD-PBE0 and 14% in HISS (root mean squares, over their mean of 1.3 eV). These defects' prefactors weren't tested, and nor was the harmonic approximation. We know of no measured barrier or rate that is surely this defect's, so these values are unchecked."], "members": [{"member": "In:Ga:Zn = 1:2:0, cooled at 10 K/ps", "note": "Over 7 of 8 sites, with a standard error of about 0.31.", "r²SCAN": 2.02, "HSE06": 2.08, "DD-PBE0": 2.12, "HISS": 2.25, "HSE06, relaxed": 2.08}, {"member": "In:Ga:Zn = 1:2:1, cooled at 10 K/ps", "note": "Over 8 of 8 sites, with a standard error of about 0.13.", "r²SCAN": 2.01, "HSE06": 2.05, "DD-PBE0": 2.06, "HISS": 2.14, "HSE06, relaxed": 2.05}], "agreement": {"margin": 0.44, "all methods": {"on_each_member's_sign": {"agree": 2, "disagree": 0}, "on_each_pair's_order": {"agree": 0, "disagree": 0, "too_close_to_tell": 1}}, "HSE06 against r²SCAN": {"on_each_member's_sign": {"agree": 2, "disagree": 0}, "on_each_pair's_order": {"agree": 0, "disagree": 0, "too_close_to_tell": 1}, "mean_difference": 0.05, "mean_absolute_difference_as_percent_of_the_mean_size": 2.5, "mean_absolute_difference_in_changes_between_members_as_percent_of_their_mean_size": null}, "DD-PBE0 against r²SCAN": {"on_each_member's_sign": {"agree": 2, "disagree": 0}, "on_each_pair's_order": {"agree": 0, "disagree": 0, "too_close_to_tell": 1}, "mean_difference": 0.075, "mean_absolute_difference_as_percent_of_the_mean_size": 3.7, "mean_absolute_difference_in_changes_between_members_as_percent_of_their_mean_size": null}, "HISS against r²SCAN": {"on_each_member's_sign": {"agree": 2, "disagree": 0}, "on_each_pair's_order": {"agree": 0, "disagree": 0, "too_close_to_tell": 1}, "mean_difference": 0.18, "mean_absolute_difference_as_percent_of_the_mean_size": 8.9, "mean_absolute_difference_in_changes_between_members_as_percent_of_their_mean_size": null}, "HSE06, relaxed against r²SCAN": {"on_each_member's_sign": {"agree": 2, "disagree": 0}, "on_each_pair's_order": {"agree": 0, "disagree": 0, "too_close_to_tell": 1}, "mean_difference": 0.05, "mean_absolute_difference_as_percent_of_the_mean_size": 2.5, "mean_absolute_difference_in_changes_between_members_as_percent_of_their_mean_size": null}}}, {"quantity": "the mean over sites of log10 of the rate per second of the lowest hop found at charge +1 (Cl moves to another place), at 400 °C", "methods_and_checks": ["Plane-wave PAW DFT in our DFT code, in periodic amorphous cells of about 72 metal atoms that a learned potential quenched and r²SCAN relaxed. r²SCAN found the structures, and the hybrids are single points there. DD-PBE0 has 1/ε∞ of exact exchange, and HISS is a double range-separated hybrid. Each site is an O that was chosen at random, apart from its cell's others. \"HSE06, relaxed\" is no single point, but has each structure converged again in HSE06. At each charge DFT relaxed starting structures about the site. Where a first round of those gave a form of the wanted sort, with an even number of electrons, a learned potential proposed more. The lowest form of that sort was taken, which needn't be the lowest in the cell. Where hops were searched, it then settled, step by step, into any lower minimum that it reaches with its charge kept, either over less than 0.2 eV or, if that minimum is no hop away, by a way no higher than its lowest hop. The film wasn't annealed about it. At +1 it's the ion Cl⁻ at the chosen O's site, or within 2.5 Å of it. At −1, r²SCAN searched for a form that traps two further electrons on metals, of which one lies within 4.2 Å of that site or of the ion. Where there is none, or the level (+1/−1) lies over the conduction edge, it's a shallow donor as far as this search shows, and any such trap is at most metastable. Its starts had the ion at or beside its site, so that form and level are for an ion that has had no time to diffuse away. Parting into a neutral vacancy and a distant ion is often lower, and is estimated apart, where both were calculated. That adds the vacancy's formation energy to that of the added ion that is its cell's lowest in r²SCAN, with no interaction or barrier. Charge 0 wasn't searched, since all three traps of one electron that we tested gave it to the band in a larger cell. A hop moves the defect by over 1.5 Å, or changes which anions are bonded to each other. It keeps its charge all the way, and in r²SCAN has a barrier back of at least 0.15 eV. Ways on which the charge leaves for a band weren't aimed at, and don't count. A move of under 2.5 Å counts only if the ion both loses a metal and gains one. Changing places with an O was hardly searched. A hop may only cross the void that it's in, and leaving that can take several times as much, so the lowest doesn't show how mobile it is. Its hops were aimed at places between the film's atoms. Most leave its own site vacant, though an O may move in. Those by way of a second vacancy, which may be far lower, weren't searched. A hop's barrier is r²SCAN's highest saddle over the start, with no zero-point energy or correction for images. Where it has several, those within 0.1 eV of that one were tested too, and some lower ones, as where its prefactor is large. Its rate adds the waiting time over any of them that lengthens the wait by a quarter or more in some method. An untested one may still be the slowest. A rate is along that one way, and counts no time in any minimum but the start. A hop's end may fall further. A single hop may be undone, so these aren't the activation energies of diffusion. A hop is a site's lowest of its sort in r²SCAN, even where the defect would sooner ionise. A site has no value where none of that sort was converged, and may have none where its search suggests a lower one, so those that have one needn't be typical. Nor has it one in a method in which the hop is shallow, with a filled level at its start or a counted saddle over the conduction edge or within 0.3 eV of it. Of a site's hops that end with the same sort of bonds among anions, only the lowest counts, and none does where a lower way was left unjoined. Rates are from harmonic transition-state theory with quantum modes and no thermal expansion, times Skodje and Truhlar's tunnelling factor for a parabolic barrier. A prefactor is one saddle's rate divided by exp(−barrier/kT), so it includes the zero-point energy, which the barrier leaves out. Every method's rate has r²SCAN's prefactor, in which any other mode within 15 cm⁻¹ of zero counts as 15. Two sites that lead to one form and hop count once. The methods share their sites, so they can agree on a difference that is only the sites' scatter. At 14 sites of seven such defects in two compositions, r²SCAN's search was repeated with about twice the starts and paths. Two, of F and Cl in an O's place, found lower starts and hadn't ended. Of the others' 14 lowest barriers, eight stayed within 0.05 eV, and six fell, by 3 to 23%, so a lower hop is often missed. Converged again in cells four times as large, in r²SCAN at the lower cutoff, 13 barriers moved by 0.06 eV (root mean square; 4% of their mean), and one of them by about 20%. Another, which moves 26 atoms, didn't converge there. At the same structures, 94 r²SCAN barriers, none of them O₂'s, differed in VASP by 0.05 eV (root mean square; 4% of their mean), and the oxide ion's by 9%. Against the RPA at the same structures, 131 barriers of F, Cl, N₂ and the oxide ion differed by 8% in r²SCAN, 4% in HSE06, 5% in DD-PBE0 and 14% in HISS (root mean squares, over their mean of 1.3 eV). These defects' prefactors weren't tested, and nor was the harmonic approximation. We know of no measured barrier or rate that is surely this defect's, so these values are unchecked."], "members": [{"member": "In:Ga:Zn = 1:2:0, cooled at 10 K/ps", "note": "Over 7 of 8 sites, with a standard error of about 2.17.", "r²SCAN": -1.4, "HSE06": -1.8, "DD-PBE0": -2.1, "HISS": -3.1, "HSE06, relaxed": -1.8}, {"member": "In:Ga:Zn = 1:2:1, cooled at 10 K/ps", "note": "Over 8 of 8 sites, with a standard error of about 0.98.", "r²SCAN": -2.5, "HSE06": -2.8, "DD-PBE0": -2.9, "HISS": -3.4, "HSE06, relaxed": -2.8}], "agreement": {"margin": 3.07, "all methods": {"on_each_member's_sign": {"agree": 0, "disagree": 0, "too_close_to_tell": 2}, "on_each_pair's_order": {"agree": 0, "disagree": 0, "too_close_to_tell": 1}}, "HSE06 against r²SCAN": {"on_each_member's_sign": {"agree": 0, "disagree": 0, "too_close_to_tell": 2}, "on_each_pair's_order": {"agree": 0, "disagree": 0, "too_close_to_tell": 1}, "mean_difference": -0.35, "mean_absolute_difference_as_percent_of_the_mean_size": null, "mean_absolute_difference_in_changes_between_members_as_percent_of_their_mean_size": null}, "DD-PBE0 against r²SCAN": {"on_each_member's_sign": {"agree": 0, "disagree": 0, "too_close_to_tell": 2}, "on_each_pair's_order": {"agree": 0, "disagree": 0, "too_close_to_tell": 1}, "mean_difference": -0.55, "mean_absolute_difference_as_percent_of_the_mean_size": null, "mean_absolute_difference_in_changes_between_members_as_percent_of_their_mean_size": null}, "HISS against r²SCAN": {"on_each_member's_sign": {"agree": 0, "disagree": 0, "too_close_to_tell": 2}, "on_each_pair's_order": {"agree": 0, "disagree": 0, "too_close_to_tell": 1}, "mean_difference": -1.3, "mean_absolute_difference_as_percent_of_the_mean_size": null, "mean_absolute_difference_in_changes_between_members_as_percent_of_their_mean_size": null}, "HSE06, relaxed against r²SCAN": {"on_each_member's_sign": {"agree": 0, "disagree": 0, "too_close_to_tell": 2}, "on_each_pair's_order": {"agree": 0, "disagree": 0, "too_close_to_tell": 1}, "mean_difference": -0.35, "mean_absolute_difference_as_percent_of_the_mean_size": null, "mean_absolute_difference_in_changes_between_members_as_percent_of_their_mean_size": null}}}, {"quantity": "the mean over sites of the level (+1/−1) from the conduction edge, in eV", "methods_and_checks": ["Plane-wave PAW DFT in our DFT code, in periodic amorphous cells of about 72 metal atoms that a learned potential quenched and r²SCAN relaxed. r²SCAN found the structures, and the hybrids are single points there. DD-PBE0 has 1/ε∞ of exact exchange, and HISS is a double range-separated hybrid. Each site is an O that was chosen at random, apart from its cell's others. \"HSE06, relaxed\" is no single point, but has each structure converged again in HSE06. At each charge DFT relaxed starting structures about the site. Where a first round of those gave a form of the wanted sort, with an even number of electrons, a learned potential proposed more. The lowest form of that sort was taken, which needn't be the lowest in the cell. Where hops were searched, it then settled, step by step, into any lower minimum that it reaches with its charge kept, either over less than 0.2 eV or, if that minimum is no hop away, by a way no higher than its lowest hop. The film wasn't annealed about it. At +1 it's the ion Cl⁻ at the chosen O's site, or within 2.5 Å of it. At −1, r²SCAN searched for a form that traps two further electrons on metals, of which one lies within 4.2 Å of that site or of the ion. Where there is none, or the level (+1/−1) lies over the conduction edge, it's a shallow donor as far as this search shows, and any such trap is at most metastable. Its starts had the ion at or beside its site, so that form and level are for an ion that has had no time to diffuse away. Parting into a neutral vacancy and a distant ion is often lower, and is estimated apart, where both were calculated. That adds the vacancy's formation energy to that of the added ion that is its cell's lowest in r²SCAN, with no interaction or barrier. Charge 0 wasn't searched, since all three traps of one electron that we tested gave it to the band in a larger cell. A formation energy has the Fermi level at the same method's conduction edge, counts Cl from ½Cl₂ and O from ½O₂ at rest, and has Kumagai and Oba's correction for a charge's images. A level (q/q′) is the Fermi level at which those charges' lowest forms tie. Unless they say otherwise, levels are counted from the same method's conduction edge in the perfect cell, with its atoms at rest, so a positive one is in the band. The valence edge is that cell's highest filled level, and a level under it means that the holes would rather be in the band. Two charges' forms may lie at different places, and what is calculated from both then includes the energy of that move. A site that has no such form, as one that traps nothing, has no value. Two sites that lead to one form count once. The methods share their sites, so they can agree on a difference that is only the sites' scatter. At 30 sites of ten such defects in three compositions, r²SCAN's search was repeated with up to twice the starts and other random shakes. Of their 55 forms, 51 kept their energy within 0.05 eV. The other four differed by 0.3 to 0.5 eV (20 to 35% of r²SCAN's mean gap), two each way, so a search can miss a lower form. The two that fell were among the five traps beside F or Cl, so the level (+1/−1) may well be too high, there by 0.15 eV. In cells four times as large, relaxed again in r²SCAN at the lower cutoff and with no new search, 55 formation energies moved by 0.13 eV, and 39 levels by 0.12 (root mean squares; both about 9% of that gap). Those of charged added O, of two holes and of two trapped electrons moved by up to 0.5. At the same structures, 16 r²SCAN levels differed in VASP by 0.04 eV, and 47 formation energies by 0.08 (root mean squares; 3 and 6% of that gap). At 15 sites this defect's formation energy at +1 was higher there, by 0.13 eV (9%) on average, for a reason that we haven't traced. From each method's conduction edge, 27 two-electron levels of added O, and of N, F or Cl in an O's place, lay on average 0.60 eV higher in r²SCAN than in the RPA with G₀W₀'s edge, and 0.42 higher in HSE06 (20 and 14% of G₀W₀'s gap). DD-PBE0's and HISS's differed from the RPA's by 2 and 4% of it (root mean squares). No energy or level of this defect in an amorphous film was compared with a measurement, so those and their trends with composition are unchecked. In crystals, the enthalpies of making ZnCl₂, GaCl₃ and InCl₃ from their metals' oxides and Cl₂, with O₂ given off, were compared with measured ones, at 298 K and with r²SCAN's harmonic modes. HSE06's were 0.06 eV off for each Cl (a root mean square; 25% of these small enthalpies), within our bar of 0.2 eV, r²SCAN's 28%, DD-PBE0's 24% and HISS's 9%. HSE06's changes between metals were off by 12% of the measured changes, within our bar of 50%. None has dispersion, which would lower these open crystals, so errors may cancel there. HSE06's gap of amorphous InGaZnO₄ is 21% under measured ones, and DD-PBE0's and HISS's are 8 to 9% over."], "members": [{"member": "In:Ga:Zn = 1:2:0, cooled at 10 K/ps", "note": "Over 8 of 8 sites, with a standard error of about 0.09. At 3 of the 8 the trap is shallow in r²SCAN, and a larger cell may not hold it. Hops were searched at 8 sites, which lets a form settle lower.", "r²SCAN": 0.81, "HSE06": 0.62, "DD-PBE0": 0.2, "HISS": 0.32, "HSE06, relaxed": 0.58}, {"member": "In:Ga:Zn = 1:2:1, cooled at 10 K/ps", "note": "Over 7 of 8 sites, with a standard error of about 0.13. At 5 of the 7 the trap is shallow in r²SCAN, and a larger cell may not hold it. Hops were searched at 6 sites, which lets a form settle lower.", "r²SCAN": 0.78, "HSE06": 0.59, "DD-PBE0": 0.18, "HISS": 0.37, "HSE06, relaxed": 0.56}], "agreement": {"margin": 0.19, "all methods": {"on_each_member's_sign": {"agree": 1, "disagree": 0, "too_close_to_tell": 1}, "on_each_pair's_order": {"agree": 0, "disagree": 0, "too_close_to_tell": 1}}, "HSE06 against r²SCAN": {"on_each_member's_sign": {"agree": 2, "disagree": 0}, "on_each_pair's_order": {"agree": 0, "disagree": 0, "too_close_to_tell": 1}, "mean_difference": -0.19, "mean_absolute_difference_as_percent_of_the_mean_size": 23.9, "mean_absolute_difference_in_changes_between_members_as_percent_of_their_mean_size": null}, "DD-PBE0 against r²SCAN": {"on_each_member's_sign": {"agree": 1, "disagree": 0, "too_close_to_tell": 1}, "on_each_pair's_order": {"agree": 0, "disagree": 0, "too_close_to_tell": 1}, "mean_difference": -0.605, "mean_absolute_difference_as_percent_of_the_mean_size": 76.1, "mean_absolute_difference_in_changes_between_members_as_percent_of_their_mean_size": null}, "HISS against r²SCAN": {"on_each_member's_sign": {"agree": 2, "disagree": 0}, "on_each_pair's_order": {"agree": 0, "disagree": 0, "too_close_to_tell": 1}, "mean_difference": -0.45, "mean_absolute_difference_as_percent_of_the_mean_size": 56.6, "mean_absolute_difference_in_changes_between_members_as_percent_of_their_mean_size": null}, "HSE06, relaxed against r²SCAN": {"on_each_member's_sign": {"agree": 2, "disagree": 0}, "on_each_pair's_order": {"agree": 0, "disagree": 0, "too_close_to_tell": 1}, "mean_difference": -0.225, "mean_absolute_difference_as_percent_of_the_mean_size": 28.3, "mean_absolute_difference_in_changes_between_members_as_percent_of_their_mean_size": null}}}, {"quantity": "the mean over sites of the formation energy at charge +1, in eV", "methods_and_checks": ["Plane-wave PAW DFT in our DFT code, in periodic amorphous cells of about 72 metal atoms that a learned potential quenched and r²SCAN relaxed. r²SCAN found the structures, and the hybrids are single points there. DD-PBE0 has 1/ε∞ of exact exchange, and HISS is a double range-separated hybrid. Each site is an O that was chosen at random, apart from its cell's others. \"HSE06, relaxed\" is no single point, but has each structure converged again in HSE06. At each charge DFT relaxed starting structures about the site. Where a first round of those gave a form of the wanted sort, with an even number of electrons, a learned potential proposed more. The lowest form of that sort was taken, which needn't be the lowest in the cell. Where hops were searched, it then settled, step by step, into any lower minimum that it reaches with its charge kept, either over less than 0.2 eV or, if that minimum is no hop away, by a way no higher than its lowest hop. The film wasn't annealed about it. At +1 it's the ion Cl⁻ at the chosen O's site, or within 2.5 Å of it. At −1, r²SCAN searched for a form that traps two further electrons on metals, of which one lies within 4.2 Å of that site or of the ion. Where there is none, or the level (+1/−1) lies over the conduction edge, it's a shallow donor as far as this search shows, and any such trap is at most metastable. Its starts had the ion at or beside its site, so that form and level are for an ion that has had no time to diffuse away. Parting into a neutral vacancy and a distant ion is often lower, and is estimated apart, where both were calculated. That adds the vacancy's formation energy to that of the added ion that is its cell's lowest in r²SCAN, with no interaction or barrier. Charge 0 wasn't searched, since all three traps of one electron that we tested gave it to the band in a larger cell. A formation energy has the Fermi level at the same method's conduction edge, counts Cl from ½Cl₂ and O from ½O₂ at rest, and has Kumagai and Oba's correction for a charge's images. A level (q/q′) is the Fermi level at which those charges' lowest forms tie. Unless they say otherwise, levels are counted from the same method's conduction edge in the perfect cell, with its atoms at rest, so a positive one is in the band. The valence edge is that cell's highest filled level, and a level under it means that the holes would rather be in the band. Two charges' forms may lie at different places, and what is calculated from both then includes the energy of that move. A site that has no such form, as one that traps nothing, has no value. Two sites that lead to one form count once. The methods share their sites, so they can agree on a difference that is only the sites' scatter. At 30 sites of ten such defects in three compositions, r²SCAN's search was repeated with up to twice the starts and other random shakes. Of their 55 forms, 51 kept their energy within 0.05 eV. The other four differed by 0.3 to 0.5 eV (20 to 35% of r²SCAN's mean gap), two each way, so a search can miss a lower form. The two that fell were among the five traps beside F or Cl, so the level (+1/−1) may well be too high, there by 0.15 eV. In cells four times as large, relaxed again in r²SCAN at the lower cutoff and with no new search, 55 formation energies moved by 0.13 eV, and 39 levels by 0.12 (root mean squares; both about 9% of that gap). Those of charged added O, of two holes and of two trapped electrons moved by up to 0.5. At the same structures, 16 r²SCAN levels differed in VASP by 0.04 eV, and 47 formation energies by 0.08 (root mean squares; 3 and 6% of that gap). At 15 sites this defect's formation energy at +1 was higher there, by 0.13 eV (9%) on average, for a reason that we haven't traced. From each method's conduction edge, 27 two-electron levels of added O, and of N, F or Cl in an O's place, lay on average 0.60 eV higher in r²SCAN than in the RPA with G₀W₀'s edge, and 0.42 higher in HSE06 (20 and 14% of G₀W₀'s gap). DD-PBE0's and HISS's differed from the RPA's by 2 and 4% of it (root mean squares). No energy or level of this defect in an amorphous film was compared with a measurement, so those and their trends with composition are unchecked. In crystals, the enthalpies of making ZnCl₂, GaCl₃ and InCl₃ from their metals' oxides and Cl₂, with O₂ given off, were compared with measured ones, at 298 K and with r²SCAN's harmonic modes. HSE06's were 0.06 eV off for each Cl (a root mean square; 25% of these small enthalpies), within our bar of 0.2 eV, r²SCAN's 28%, DD-PBE0's 24% and HISS's 9%. HSE06's changes between metals were off by 12% of the measured changes, within our bar of 50%. None has dispersion, which would lower these open crystals, so errors may cancel there. HSE06's gap of amorphous InGaZnO₄ is 21% under measured ones, and DD-PBE0's and HISS's are 8 to 9% over."], "members": [{"member": "In:Ga:Zn = 1:2:0, cooled at 10 K/ps", "note": "Over 8 of 8 sites, with a standard error of about 0.23. Hops were searched at 8 sites, which lets a form settle lower.", "r²SCAN": 1.72, "HSE06": 2.02, "DD-PBE0": 2.43, "HISS": 2.47, "HSE06, relaxed": 2.05}, {"member": "In:Ga:Zn = 1:2:1, cooled at 10 K/ps", "note": "Over 8 of 8 sites, with a standard error of about 0.19. Hops were searched at 6 sites, which lets a form settle lower.", "r²SCAN": 1.33, "HSE06": 1.63, "DD-PBE0": 2.04, "HISS": 2.0, "HSE06, relaxed": 1.66}], "agreement": {"margin": 0.33, "all methods": {"on_each_member's_sign": {"agree": 2, "disagree": 0}, "on_each_pair's_order": {"agree": 1, "disagree": 0}}, "HSE06 against r²SCAN": {"on_each_member's_sign": {"agree": 2, "disagree": 0}, "on_each_pair's_order": {"agree": 1, "disagree": 0}, "mean_difference": 0.3, "mean_absolute_difference_as_percent_of_the_mean_size": 19.7, "mean_absolute_difference_in_changes_between_members_as_percent_of_their_mean_size": 0.0}, "DD-PBE0 against r²SCAN": {"on_each_member's_sign": {"agree": 2, "disagree": 0}, "on_each_pair's_order": {"agree": 1, "disagree": 0}, "mean_difference": 0.71, "mean_absolute_difference_as_percent_of_the_mean_size": 46.6, "mean_absolute_difference_in_changes_between_members_as_percent_of_their_mean_size": 0.0}, "HISS against r²SCAN": {"on_each_member's_sign": {"agree": 2, "disagree": 0}, "on_each_pair's_order": {"agree": 1, "disagree": 0}, "mean_difference": 0.71, "mean_absolute_difference_as_percent_of_the_mean_size": 46.6, "mean_absolute_difference_in_changes_between_members_as_percent_of_their_mean_size": 20.5}, "HSE06, relaxed against r²SCAN": {"on_each_member's_sign": {"agree": 2, "disagree": 0}, "on_each_pair's_order": {"agree": 1, "disagree": 0}, "mean_difference": 0.33, "mean_absolute_difference_as_percent_of_the_mean_size": 21.6, "mean_absolute_difference_in_changes_between_members_as_percent_of_their_mean_size": 0.0}}}, {"quantity": "the mean over sites of the formation energy at charge −1, in eV", "methods_and_checks": ["Plane-wave PAW DFT in our DFT code, in periodic amorphous cells of about 72 metal atoms that a learned potential quenched and r²SCAN relaxed. r²SCAN found the structures, and the hybrids are single points there. DD-PBE0 has 1/ε∞ of exact exchange, and HISS is a double range-separated hybrid. Each site is an O that was chosen at random, apart from its cell's others. \"HSE06, relaxed\" is no single point, but has each structure converged again in HSE06. At each charge DFT relaxed starting structures about the site. Where a first round of those gave a form of the wanted sort, with an even number of electrons, a learned potential proposed more. The lowest form of that sort was taken, which needn't be the lowest in the cell. Where hops were searched, it then settled, step by step, into any lower minimum that it reaches with its charge kept, either over less than 0.2 eV or, if that minimum is no hop away, by a way no higher than its lowest hop. The film wasn't annealed about it. At +1 it's the ion Cl⁻ at the chosen O's site, or within 2.5 Å of it. At −1, r²SCAN searched for a form that traps two further electrons on metals, of which one lies within 4.2 Å of that site or of the ion. Where there is none, or the level (+1/−1) lies over the conduction edge, it's a shallow donor as far as this search shows, and any such trap is at most metastable. Its starts had the ion at or beside its site, so that form and level are for an ion that has had no time to diffuse away. Parting into a neutral vacancy and a distant ion is often lower, and is estimated apart, where both were calculated. That adds the vacancy's formation energy to that of the added ion that is its cell's lowest in r²SCAN, with no interaction or barrier. Charge 0 wasn't searched, since all three traps of one electron that we tested gave it to the band in a larger cell. A formation energy has the Fermi level at the same method's conduction edge, counts Cl from ½Cl₂ and O from ½O₂ at rest, and has Kumagai and Oba's correction for a charge's images. A level (q/q′) is the Fermi level at which those charges' lowest forms tie. Unless they say otherwise, levels are counted from the same method's conduction edge in the perfect cell, with its atoms at rest, so a positive one is in the band. The valence edge is that cell's highest filled level, and a level under it means that the holes would rather be in the band. Two charges' forms may lie at different places, and what is calculated from both then includes the energy of that move. A site that has no such form, as one that traps nothing, has no value. Two sites that lead to one form count once. The methods share their sites, so they can agree on a difference that is only the sites' scatter. At 30 sites of ten such defects in three compositions, r²SCAN's search was repeated with up to twice the starts and other random shakes. Of their 55 forms, 51 kept their energy within 0.05 eV. The other four differed by 0.3 to 0.5 eV (20 to 35% of r²SCAN's mean gap), two each way, so a search can miss a lower form. The two that fell were among the five traps beside F or Cl, so the level (+1/−1) may well be too high, there by 0.15 eV. In cells four times as large, relaxed again in r²SCAN at the lower cutoff and with no new search, 55 formation energies moved by 0.13 eV, and 39 levels by 0.12 (root mean squares; both about 9% of that gap). Those of charged added O, of two holes and of two trapped electrons moved by up to 0.5. At the same structures, 16 r²SCAN levels differed in VASP by 0.04 eV, and 47 formation energies by 0.08 (root mean squares; 3 and 6% of that gap). At 15 sites this defect's formation energy at +1 was higher there, by 0.13 eV (9%) on average, for a reason that we haven't traced. From each method's conduction edge, 27 two-electron levels of added O, and of N, F or Cl in an O's place, lay on average 0.60 eV higher in r²SCAN than in the RPA with G₀W₀'s edge, and 0.42 higher in HSE06 (20 and 14% of G₀W₀'s gap). DD-PBE0's and HISS's differed from the RPA's by 2 and 4% of it (root mean squares). No energy or level of this defect in an amorphous film was compared with a measurement, so those and their trends with composition are unchecked. In crystals, the enthalpies of making ZnCl₂, GaCl₃ and InCl₃ from their metals' oxides and Cl₂, with O₂ given off, were compared with measured ones, at 298 K and with r²SCAN's harmonic modes. HSE06's were 0.06 eV off for each Cl (a root mean square; 25% of these small enthalpies), within our bar of 0.2 eV, r²SCAN's 28%, DD-PBE0's 24% and HISS's 9%. HSE06's changes between metals were off by 12% of the measured changes, within our bar of 50%. None has dispersion, which would lower these open crystals, so errors may cancel there. HSE06's gap of amorphous InGaZnO₄ is 21% under measured ones, and DD-PBE0's and HISS's are 8 to 9% over."], "members": [{"member": "In:Ga:Zn = 1:2:0, cooled at 10 K/ps", "note": "Over 8 of 8 sites, with a standard error of about 0.22. At 3 of the 8 the trap is shallow in r²SCAN, and a larger cell may not hold it. Hops were searched at 8 sites, which lets a form settle lower.", "r²SCAN": 3.33, "HSE06": 3.25, "DD-PBE0": 2.83, "HISS": 3.1, "HSE06, relaxed": 3.21}, {"member": "In:Ga:Zn = 1:2:1, cooled at 10 K/ps", "note": "Over 7 of 8 sites, with a standard error of about 0.15. At 5 of the 7 the trap is shallow in r²SCAN, and a larger cell may not hold it. Hops were searched at 6 sites, which lets a form settle lower.", "r²SCAN": 2.91, "HSE06": 2.83, "DD-PBE0": 2.41, "HISS": 2.74, "HSE06, relaxed": 2.79}], "agreement": {"margin": 0.32, "all methods": {"on_each_member's_sign": {"agree": 2, "disagree": 0}, "on_each_pair's_order": {"agree": 1, "disagree": 0}}, "HSE06 against r²SCAN": {"on_each_member's_sign": {"agree": 2, "disagree": 0}, "on_each_pair's_order": {"agree": 1, "disagree": 0}, "mean_difference": -0.08, "mean_absolute_difference_as_percent_of_the_mean_size": 2.6, "mean_absolute_difference_in_changes_between_members_as_percent_of_their_mean_size": 0.0}, "DD-PBE0 against r²SCAN": {"on_each_member's_sign": {"agree": 2, "disagree": 0}, "on_each_pair's_order": {"agree": 1, "disagree": 0}, "mean_difference": -0.5, "mean_absolute_difference_as_percent_of_the_mean_size": 16.0, "mean_absolute_difference_in_changes_between_members_as_percent_of_their_mean_size": 0.0}, "HISS against r²SCAN": {"on_each_member's_sign": {"agree": 2, "disagree": 0}, "on_each_pair's_order": {"agree": 1, "disagree": 0}, "mean_difference": -0.2, "mean_absolute_difference_as_percent_of_the_mean_size": 6.4, "mean_absolute_difference_in_changes_between_members_as_percent_of_their_mean_size": 14.3}, "HSE06, relaxed against r²SCAN": {"on_each_member's_sign": {"agree": 2, "disagree": 0}, "on_each_pair's_order": {"agree": 1, "disagree": 0}, "mean_difference": -0.12, "mean_absolute_difference_as_percent_of_the_mean_size": 3.8, "mean_absolute_difference_in_changes_between_members_as_percent_of_their_mean_size": 0.0}}}, {"quantity": "the mean over sites of the Fermi level at which the ion at charge +1 would take two electrons and part into a neutral vacancy and a distant ion, from the conduction edge, in eV", "methods_and_checks": ["Plane-wave PAW DFT in our DFT code, in periodic amorphous cells of about 72 metal atoms that a learned potential quenched and r²SCAN relaxed. r²SCAN found the structures, and the hybrids are single points there. DD-PBE0 has 1/ε∞ of exact exchange, and HISS is a double range-separated hybrid. Each site is an O that was chosen at random, apart from its cell's others. \"HSE06, relaxed\" is no single point, but has each structure converged again in HSE06. At each charge DFT relaxed starting structures about the site. Where a first round of those gave a form of the wanted sort, with an even number of electrons, a learned potential proposed more. The lowest form of that sort was taken, which needn't be the lowest in the cell. Where hops were searched, it then settled, step by step, into any lower minimum that it reaches with its charge kept, either over less than 0.2 eV or, if that minimum is no hop away, by a way no higher than its lowest hop. The film wasn't annealed about it. At +1 it's the ion Cl⁻ at the chosen O's site, or within 2.5 Å of it. At −1, r²SCAN searched for a form that traps two further electrons on metals, of which one lies within 4.2 Å of that site or of the ion. Where there is none, or the level (+1/−1) lies over the conduction edge, it's a shallow donor as far as this search shows, and any such trap is at most metastable. Its starts had the ion at or beside its site, so that form and level are for an ion that has had no time to diffuse away. Parting into a neutral vacancy and a distant ion is often lower, and is estimated apart, where both were calculated. That adds the vacancy's formation energy to that of the added ion that is its cell's lowest in r²SCAN, with no interaction or barrier. Charge 0 wasn't searched, since all three traps of one electron that we tested gave it to the band in a larger cell. A formation energy has the Fermi level at the same method's conduction edge, counts Cl from ½Cl₂ and O from ½O₂ at rest, and has Kumagai and Oba's correction for a charge's images. A level (q/q′) is the Fermi level at which those charges' lowest forms tie. Unless they say otherwise, levels are counted from the same method's conduction edge in the perfect cell, with its atoms at rest, so a positive one is in the band. The valence edge is that cell's highest filled level, and a level under it means that the holes would rather be in the band. Two charges' forms may lie at different places, and what is calculated from both then includes the energy of that move. A site that has no such form, as one that traps nothing, has no value. Two sites that lead to one form count once. The methods share their sites, so they can agree on a difference that is only the sites' scatter. At 30 sites of ten such defects in three compositions, r²SCAN's search was repeated with up to twice the starts and other random shakes. Of their 55 forms, 51 kept their energy within 0.05 eV. The other four differed by 0.3 to 0.5 eV (20 to 35% of r²SCAN's mean gap), two each way, so a search can miss a lower form. The two that fell were among the five traps beside F or Cl, so the level (+1/−1) may well be too high, there by 0.15 eV. In cells four times as large, relaxed again in r²SCAN at the lower cutoff and with no new search, 55 formation energies moved by 0.13 eV, and 39 levels by 0.12 (root mean squares; both about 9% of that gap). Those of charged added O, of two holes and of two trapped electrons moved by up to 0.5. At the same structures, 16 r²SCAN levels differed in VASP by 0.04 eV, and 47 formation energies by 0.08 (root mean squares; 3 and 6% of that gap). At 15 sites this defect's formation energy at +1 was higher there, by 0.13 eV (9%) on average, for a reason that we haven't traced. From each method's conduction edge, 27 two-electron levels of added O, and of N, F or Cl in an O's place, lay on average 0.60 eV higher in r²SCAN than in the RPA with G₀W₀'s edge, and 0.42 higher in HSE06 (20 and 14% of G₀W₀'s gap). DD-PBE0's and HISS's differed from the RPA's by 2 and 4% of it (root mean squares). No energy or level of this defect in an amorphous film was compared with a measurement, so those and their trends with composition are unchecked. In crystals, the enthalpies of making ZnCl₂, GaCl₃ and InCl₃ from their metals' oxides and Cl₂, with O₂ given off, were compared with measured ones, at 298 K and with r²SCAN's harmonic modes. HSE06's were 0.06 eV off for each Cl (a root mean square; 25% of these small enthalpies), within our bar of 0.2 eV, r²SCAN's 28%, DD-PBE0's 24% and HISS's 9%. HSE06's changes between metals were off by 12% of the measured changes, within our bar of 50%. None has dispersion, which would lower these open crystals, so errors may cancel there. HSE06's gap of amorphous InGaZnO₄ is 21% under measured ones, and DD-PBE0's and HISS's are 8 to 9% over."], "members": [{"member": "In:Ga:Zn = 1:2:0, cooled at 10 K/ps", "note": "Over 7 of 8 sites, with a standard error of about 0.16. Hops were searched at 8 sites, which lets a form settle lower.", "r²SCAN": 0.66, "HSE06": 0.47, "DD-PBE0": 0.05, "HISS": 0.17, "HSE06, relaxed": 0.44}, {"member": "In:Ga:Zn = 1:2:1, cooled at 10 K/ps", "note": "Over 6 of 8 sites, with a standard error of about 0.16. Those that have it needn't be typical. Hops were searched at 6 sites, which lets a form settle lower.", "r²SCAN": 0.64, "HSE06": 0.46, "DD-PBE0": 0.04, "HISS": 0.24, "HSE06, relaxed": 0.42}], "agreement": {"margin": 0.23, "all methods": {"on_each_member's_sign": {"agree": 0, "disagree": 0, "too_close_to_tell": 2}, "on_each_pair's_order": {"agree": 0, "disagree": 0, "too_close_to_tell": 1}}, "HSE06 against r²SCAN": {"on_each_member's_sign": {"agree": 2, "disagree": 0}, "on_each_pair's_order": {"agree": 0, "disagree": 0, "too_close_to_tell": 1}, "mean_difference": -0.185, "mean_absolute_difference_as_percent_of_the_mean_size": 28.5, "mean_absolute_difference_in_changes_between_members_as_percent_of_their_mean_size": null}, "DD-PBE0 against r²SCAN": {"on_each_member's_sign": {"agree": 0, "disagree": 0, "too_close_to_tell": 2}, "on_each_pair's_order": {"agree": 0, "disagree": 0, "too_close_to_tell": 1}, "mean_difference": -0.605, "mean_absolute_difference_as_percent_of_the_mean_size": 93.1, "mean_absolute_difference_in_changes_between_members_as_percent_of_their_mean_size": null}, "HISS against r²SCAN": {"on_each_member's_sign": {"agree": 1, "disagree": 0, "too_close_to_tell": 1}, "on_each_pair's_order": {"agree": 0, "disagree": 0, "too_close_to_tell": 1}, "mean_difference": -0.445, "mean_absolute_difference_as_percent_of_the_mean_size": 68.5, "mean_absolute_difference_in_changes_between_members_as_percent_of_their_mean_size": null}, "HSE06, relaxed against r²SCAN": {"on_each_member's_sign": {"agree": 2, "disagree": 0}, "on_each_pair's_order": {"agree": 0, "disagree": 0, "too_close_to_tell": 1}, "mean_difference": -0.22, "mean_absolute_difference_as_percent_of_the_mean_size": 33.8, "mean_absolute_difference_in_changes_between_members_as_percent_of_their_mean_size": null}}}, {"quantity": "the mean over sites of the energy of filling the same site's vacancy from ½Cl₂, from charge 0 to +1, with electrons at the conduction edge, in eV", "methods_and_checks": ["Plane-wave PAW DFT in our DFT code, in periodic amorphous cells of about 72 metal atoms that a learned potential quenched and r²SCAN relaxed. r²SCAN found the structures, and the hybrids are single points there. DD-PBE0 has 1/ε∞ of exact exchange, and HISS is a double range-separated hybrid. Each site is an O that was chosen at random, apart from its cell's others. \"HSE06, relaxed\" is no single point, but has each structure converged again in HSE06. At each charge DFT relaxed starting structures about the site. Where a first round of those gave a form of the wanted sort, with an even number of electrons, a learned potential proposed more. The lowest form of that sort was taken, which needn't be the lowest in the cell. Where hops were searched, it then settled, step by step, into any lower minimum that it reaches with its charge kept, either over less than 0.2 eV or, if that minimum is no hop away, by a way no higher than its lowest hop. The film wasn't annealed about it. At +1 it's the ion Cl⁻ at the chosen O's site, or within 2.5 Å of it. At −1, r²SCAN searched for a form that traps two further electrons on metals, of which one lies within 4.2 Å of that site or of the ion. Where there is none, or the level (+1/−1) lies over the conduction edge, it's a shallow donor as far as this search shows, and any such trap is at most metastable. Its starts had the ion at or beside its site, so that form and level are for an ion that has had no time to diffuse away. Parting into a neutral vacancy and a distant ion is often lower, and is estimated apart, where both were calculated. That adds the vacancy's formation energy to that of the added ion that is its cell's lowest in r²SCAN, with no interaction or barrier. Charge 0 wasn't searched, since all three traps of one electron that we tested gave it to the band in a larger cell. A formation energy has the Fermi level at the same method's conduction edge, counts Cl from ½Cl₂ and O from ½O₂ at rest, and has Kumagai and Oba's correction for a charge's images. A level (q/q′) is the Fermi level at which those charges' lowest forms tie. Unless they say otherwise, levels are counted from the same method's conduction edge in the perfect cell, with its atoms at rest, so a positive one is in the band. The valence edge is that cell's highest filled level, and a level under it means that the holes would rather be in the band. Two charges' forms may lie at different places, and what is calculated from both then includes the energy of that move. A site that has no such form, as one that traps nothing, has no value. Two sites that lead to one form count once. The methods share their sites, so they can agree on a difference that is only the sites' scatter. At 30 sites of ten such defects in three compositions, r²SCAN's search was repeated with up to twice the starts and other random shakes. Of their 55 forms, 51 kept their energy within 0.05 eV. The other four differed by 0.3 to 0.5 eV (20 to 35% of r²SCAN's mean gap), two each way, so a search can miss a lower form. The two that fell were among the five traps beside F or Cl, so the level (+1/−1) may well be too high, there by 0.15 eV. In cells four times as large, relaxed again in r²SCAN at the lower cutoff and with no new search, 55 formation energies moved by 0.13 eV, and 39 levels by 0.12 (root mean squares; both about 9% of that gap). Those of charged added O, of two holes and of two trapped electrons moved by up to 0.5. At the same structures, 16 r²SCAN levels differed in VASP by 0.04 eV, and 47 formation energies by 0.08 (root mean squares; 3 and 6% of that gap). At 15 sites this defect's formation energy at +1 was higher there, by 0.13 eV (9%) on average, for a reason that we haven't traced. From each method's conduction edge, 27 two-electron levels of added O, and of N, F or Cl in an O's place, lay on average 0.60 eV higher in r²SCAN than in the RPA with G₀W₀'s edge, and 0.42 higher in HSE06 (20 and 14% of G₀W₀'s gap). DD-PBE0's and HISS's differed from the RPA's by 2 and 4% of it (root mean squares). No energy or level of this defect in an amorphous film was compared with a measurement, so those and their trends with composition are unchecked. In crystals, the enthalpies of making ZnCl₂, GaCl₃ and InCl₃ from their metals' oxides and Cl₂, with O₂ given off, were compared with measured ones, at 298 K and with r²SCAN's harmonic modes. HSE06's were 0.06 eV off for each Cl (a root mean square; 25% of these small enthalpies), within our bar of 0.2 eV, r²SCAN's 28%, DD-PBE0's 24% and HISS's 9%. HSE06's changes between metals were off by 12% of the measured changes, within our bar of 50%. None has dispersion, which would lower these open crystals, so errors may cancel there. HSE06's gap of amorphous InGaZnO₄ is 21% under measured ones, and DD-PBE0's and HISS's are 8 to 9% over."], "members": [{"member": "In:Ga:Zn = 1:2:0, cooled at 10 K/ps", "note": "Over 7 of 8 sites, with a standard error of about 0.35. Hops were searched at 8 sites, which lets a form settle lower.", "r²SCAN": -2.0, "HSE06": -1.48, "DD-PBE0": -1.13, "HISS": -1.4, "HSE06, relaxed": -1.45}, {"member": "In:Ga:Zn = 1:2:1, cooled at 10 K/ps", "note": "Over 6 of 8 sites, with a standard error of about 0.25. Those that have it needn't be typical. Hops were searched at 6 sites, which lets a form settle lower.", "r²SCAN": -2.37, "HSE06": -1.88, "DD-PBE0": -1.55, "HISS": -1.91, "HSE06, relaxed": -1.85}], "agreement": {"margin": 0.49, "all methods": {"on_each_member's_sign": {"agree": 2, "disagree": 0}, "on_each_pair's_order": {"agree": 0, "disagree": 0, "too_close_to_tell": 1}}, "HSE06 against r²SCAN": {"on_each_member's_sign": {"agree": 2, "disagree": 0}, "on_each_pair's_order": {"agree": 0, "disagree": 0, "too_close_to_tell": 1}, "mean_difference": 0.505, "mean_absolute_difference_as_percent_of_the_mean_size": 23.1, "mean_absolute_difference_in_changes_between_members_as_percent_of_their_mean_size": null}, "DD-PBE0 against r²SCAN": {"on_each_member's_sign": {"agree": 2, "disagree": 0}, "on_each_pair's_order": {"agree": 0, "disagree": 0, "too_close_to_tell": 1}, "mean_difference": 0.845, "mean_absolute_difference_as_percent_of_the_mean_size": 38.7, "mean_absolute_difference_in_changes_between_members_as_percent_of_their_mean_size": null}, "HISS against r²SCAN": {"on_each_member's_sign": {"agree": 2, "disagree": 0}, "on_each_pair's_order": {"agree": 0, "disagree": 0, "too_close_to_tell": 1}, "mean_difference": 0.53, "mean_absolute_difference_as_percent_of_the_mean_size": 24.3, "mean_absolute_difference_in_changes_between_members_as_percent_of_their_mean_size": null}, "HSE06, relaxed against r²SCAN": {"on_each_member's_sign": {"agree": 2, "disagree": 0}, "on_each_pair's_order": {"agree": 0, "disagree": 0, "too_close_to_tell": 1}, "mean_difference": 0.535, "mean_absolute_difference_as_percent_of_the_mean_size": 24.5, "mean_absolute_difference_in_changes_between_members_as_percent_of_their_mean_size": null}}}, {"quantity": "the mean over sites of the energy of filling the same site's vacancy from ½Cl₂, from charge +2 to +1, with electrons at the conduction edge, in eV", "methods_and_checks": ["Plane-wave PAW DFT in our DFT code, in periodic amorphous cells of about 72 metal atoms that a learned potential quenched and r²SCAN relaxed. r²SCAN found the structures, and the hybrids are single points there. DD-PBE0 has 1/ε∞ of exact exchange, and HISS is a double range-separated hybrid. Each site is an O that was chosen at random, apart from its cell's others. \"HSE06, relaxed\" is no single point, but has each structure converged again in HSE06. At each charge DFT relaxed starting structures about the site. Where a first round of those gave a form of the wanted sort, with an even number of electrons, a learned potential proposed more. The lowest form of that sort was taken, which needn't be the lowest in the cell. Where hops were searched, it then settled, step by step, into any lower minimum that it reaches with its charge kept, either over less than 0.2 eV or, if that minimum is no hop away, by a way no higher than its lowest hop. The film wasn't annealed about it. At +1 it's the ion Cl⁻ at the chosen O's site, or within 2.5 Å of it. At −1, r²SCAN searched for a form that traps two further electrons on metals, of which one lies within 4.2 Å of that site or of the ion. Where there is none, or the level (+1/−1) lies over the conduction edge, it's a shallow donor as far as this search shows, and any such trap is at most metastable. Its starts had the ion at or beside its site, so that form and level are for an ion that has had no time to diffuse away. Parting into a neutral vacancy and a distant ion is often lower, and is estimated apart, where both were calculated. That adds the vacancy's formation energy to that of the added ion that is its cell's lowest in r²SCAN, with no interaction or barrier. Charge 0 wasn't searched, since all three traps of one electron that we tested gave it to the band in a larger cell. A formation energy has the Fermi level at the same method's conduction edge, counts Cl from ½Cl₂ and O from ½O₂ at rest, and has Kumagai and Oba's correction for a charge's images. A level (q/q′) is the Fermi level at which those charges' lowest forms tie. Unless they say otherwise, levels are counted from the same method's conduction edge in the perfect cell, with its atoms at rest, so a positive one is in the band. The valence edge is that cell's highest filled level, and a level under it means that the holes would rather be in the band. Two charges' forms may lie at different places, and what is calculated from both then includes the energy of that move. A site that has no such form, as one that traps nothing, has no value. Two sites that lead to one form count once. The methods share their sites, so they can agree on a difference that is only the sites' scatter. At 30 sites of ten such defects in three compositions, r²SCAN's search was repeated with up to twice the starts and other random shakes. Of their 55 forms, 51 kept their energy within 0.05 eV. The other four differed by 0.3 to 0.5 eV (20 to 35% of r²SCAN's mean gap), two each way, so a search can miss a lower form. The two that fell were among the five traps beside F or Cl, so the level (+1/−1) may well be too high, there by 0.15 eV. In cells four times as large, relaxed again in r²SCAN at the lower cutoff and with no new search, 55 formation energies moved by 0.13 eV, and 39 levels by 0.12 (root mean squares; both about 9% of that gap). Those of charged added O, of two holes and of two trapped electrons moved by up to 0.5. At the same structures, 16 r²SCAN levels differed in VASP by 0.04 eV, and 47 formation energies by 0.08 (root mean squares; 3 and 6% of that gap). At 15 sites this defect's formation energy at +1 was higher there, by 0.13 eV (9%) on average, for a reason that we haven't traced. From each method's conduction edge, 27 two-electron levels of added O, and of N, F or Cl in an O's place, lay on average 0.60 eV higher in r²SCAN than in the RPA with G₀W₀'s edge, and 0.42 higher in HSE06 (20 and 14% of G₀W₀'s gap). DD-PBE0's and HISS's differed from the RPA's by 2 and 4% of it (root mean squares). No energy or level of this defect in an amorphous film was compared with a measurement, so those and their trends with composition are unchecked. In crystals, the enthalpies of making ZnCl₂, GaCl₃ and InCl₃ from their metals' oxides and Cl₂, with O₂ given off, were compared with measured ones, at 298 K and with r²SCAN's harmonic modes. HSE06's were 0.06 eV off for each Cl (a root mean square; 25% of these small enthalpies), within our bar of 0.2 eV, r²SCAN's 28%, DD-PBE0's 24% and HISS's 9%. HSE06's changes between metals were off by 12% of the measured changes, within our bar of 50%. None has dispersion, which would lower these open crystals, so errors may cancel there. HSE06's gap of amorphous InGaZnO₄ is 21% under measured ones, and DD-PBE0's and HISS's are 8 to 9% over."], "members": [{"member": "In:Ga:Zn = 1:2:0, cooled at 10 K/ps", "note": "Over 7 of 8 sites, with a standard error of about 0.26. Hops were searched at 8 sites, which lets a form settle lower.", "r²SCAN": -1.89, "HSE06": -1.77, "DD-PBE0": -2.26, "HISS": -2.33, "HSE06, relaxed": -1.79}, {"member": "In:Ga:Zn = 1:2:1, cooled at 10 K/ps", "note": "Over 6 of 8 sites, with a standard error of about 0.22. Those that have it needn't be typical. Hops were searched at 6 sites, which lets a form settle lower.", "r²SCAN": -2.43, "HSE06": -2.38, "DD-PBE0": -2.92, "HISS": -3.05, "HSE06, relaxed": -2.42}], "agreement": {"margin": 0.37, "all methods": {"on_each_member's_sign": {"agree": 2, "disagree": 0}, "on_each_pair's_order": {"agree": 1, "disagree": 0}}, "HSE06 against r²SCAN": {"on_each_member's_sign": {"agree": 2, "disagree": 0}, "on_each_pair's_order": {"agree": 1, "disagree": 0}, "mean_difference": 0.085, "mean_absolute_difference_as_percent_of_the_mean_size": 3.9, "mean_absolute_difference_in_changes_between_members_as_percent_of_their_mean_size": 13.0}, "DD-PBE0 against r²SCAN": {"on_each_member's_sign": {"agree": 2, "disagree": 0}, "on_each_pair's_order": {"agree": 1, "disagree": 0}, "mean_difference": -0.43, "mean_absolute_difference_as_percent_of_the_mean_size": 19.9, "mean_absolute_difference_in_changes_between_members_as_percent_of_their_mean_size": 22.2}, "HISS against r²SCAN": {"on_each_member's_sign": {"agree": 2, "disagree": 0}, "on_each_pair's_order": {"agree": 1, "disagree": 0}, "mean_difference": -0.53, "mean_absolute_difference_as_percent_of_the_mean_size": 24.5, "mean_absolute_difference_in_changes_between_members_as_percent_of_their_mean_size": 33.3}, "HSE06, relaxed against r²SCAN": {"on_each_member's_sign": {"agree": 2, "disagree": 0}, "on_each_pair's_order": {"agree": 1, "disagree": 0}, "mean_difference": 0.055, "mean_absolute_difference_as_percent_of_the_mean_size": 2.5, "mean_absolute_difference_in_changes_between_members_as_percent_of_their_mean_size": 16.7}}}]}